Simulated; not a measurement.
{"formula": "CaZnSi3O8", "space_group": "P-1", "property": "dielectric response", "method": {"name": "r²SCAN perturbation theory, at 0 K", "program": "dft", "known_error": "In our tests against measurements, in r²SCAN, electronic permittivities of main-group and closed-shell compounds were typically 4% too high (65 crystals), and static ones under 20 were 4% off (85, mostly measured at room temperature)."}, "notes": ["The indices and the reflectance, at normal incidence, hold well below the gap and above the vibrations, and the polarisability is by Clausius and Mossotti's relation. A single permittivity is a mean over directions, and the single index and the reflectance follow from the mean electronic permittivity. The principal indices are listed lowest first, and the birefringence is their spread.", "Tensors have x along a and y in the plane of a and b, and a Born tensor is that of the atom at its site's listed position, with a row for each direction of the field. An element's sites are numbered in the structure's order.", "The listed frequencies are harmonic, at Γ and transverse, with each degenerate set given once. Stability away from Γ wasn't calculated.", "The remaining notes are on the crystal's structure and ground state.", "The gap in r²SCAN is typically 20 to 30% too narrow, by our tests."], "values": {"static_permittivity": 6.17, "electronic_permittivity": 2.63, "ionic_permittivity": 3.54, "refractive_index": 1.62, "principal_refractive_indices": [1.609, 1.617, 1.637], "birefringence": 0.028, "reflectance_below_the_gap": 0.056, "electronic_polarisability_Å3_per_formula_unit": 14.2, "static_permittivity_tensor": [[6.47, -0.02, 0.51], [-0.02, 5.84, -0.19], [0.51, -0.19, 6.21]], "electronic_permittivity_tensor": [[2.61, 0, -0.03], [0, 2.61, 0], [-0.03, 0, 2.66]], "born_charges_e": [{"site": "Ca", "mean": 2.44, "tensor": [[2.39, -0.06, -0.26], [-0.07, 2.52, -0.13], [-0.24, -0.1, 2.42]]}, {"site": "Zn", "mean": 2.0, "tensor": [[1.93, -0.03, -0.05], [-0.06, 1.93, 0.17], [-0.11, 0.03, 2.14]]}, {"site": "Si1", "mean": 3.32, "tensor": [[3.45, 0.1, 0.08], [0.14, 3.28, -0.28], [-0.02, -0.12, 3.22]]}, {"site": "Si2", "mean": 3.26, "tensor": [[3.27, 0.11, 0.01], [0.04, 3.07, -0.1], [0.08, -0.01, 3.43]]}, {"site": "Si3", "mean": 3.12, "tensor": [[3.04, -0.06, -0.07], [0.05, 3.23, 0.12], [0.07, 0.2, 3.09]]}, {"site": "O1", "mean": -1.81, "tensor": [[-2.4, 0.03, -0.21], [0.08, -1.44, 0.05], [-0.21, 0.05, -1.58]]}, {"site": "O2", "mean": -1.75, "tensor": [[-2.16, -0.44, 0.12], [-0.4, -1.69, -0.21], [0.11, -0.2, -1.4]]}, {"site": "O3", "mean": -1.73, "tensor": [[-1.15, -0.01, 0.06], [-0.02, -1.44, 0.66], [0.03, 0.62, -2.6]]}, {"site": "O4", "mean": -1.7, "tensor": [[-1.11, 0.07, 0.08], [0.07, -1.89, -0.22], [0.11, -0.31, -2.11]]}, {"site": "O5", "mean": -1.8, "tensor": [[-1.96, -0.93, 0.24], [-0.96, -2.21, 0.31], [0.28, 0.33, -1.21]]}, {"site": "O6", "mean": -1.83, "tensor": [[-1.21, -0.08, -0.35], [-0.09, -1.71, -0.23], [-0.44, -0.33, -2.58]]}, {"site": "O7", "mean": -1.74, "tensor": [[-2.03, 0.54, 0.18], [0.45, -1.67, 0.16], [0.13, 0.19, -1.53]]}, {"site": "O8", "mean": -1.77, "tensor": [[-2.06, 0.78, 0.18], [0.74, -1.97, -0.29], [0.21, -0.35, -1.29]]}], "infrared_active_frequencies_cm-1": [89, 127, 139, 166, 180, 192, 208, 215, 240, 260, 286, 307, 310, 320, 362, 366, 396, 410, 433, 458, 475, 484, 504, 538, 622, 648, 718, 769, 923, 957, 979, 1019, 1048, 1097, 1122, 1166], "permittivity_that_each_adds": [0.03, 0.04, 0.22, 0.25, 0.2, 0.26, 0.27, 0.26, 0.18, 0.14, 0.01, 0.03, 0.05, 0.02, 0.02, 0.04, 0.15, 0.03, 0.18, 0.05, 0.29, 0.03, 0.09, 0.04, 0.04, 0.07, 0.01, 0.02, 0.14, 0.09, 0.05, 0.04, 0.04, 0.09, 0.06, 0.03], "other_optical_frequencies_cm-1": [67, 87, 101, 115, 124, 142, 153, 161, 179, 202, 217, 226, 251, 256, 289, 307, 327, 354, 390, 405, 438, 448, 452, 476, 490, 513, 535, 562, 704, 742, 796, 924, 960, 975, 1011, 1050, 1057, 1117, 1158], "highest_polar_longitudinal_frequency_cm-1": 1216}, "structure": {"cell": {"a": 7.214, "b": 8.117, "c": 7.963, "alpha": 53.88, "beta": 73.66, "gamma": 63.74}, "sites": [["Ca", "2i", 0.1484, 0.2241, 0.0454], ["Zn", "2i", 0.2057, 0.6754, 0.6367], ["Si", "2i", 0.2483, 0.3336, 0.3399], ["Si", "2i", 0.3084, 0.9181, 0.7771], ["Si", "2i", 0.3687, 0.7246, 0.2213], ["O", "2i", 0.0492, 0.4038, 0.2271], ["O", "2i", 0.175, 0.791, 0.8045], ["O", "2i", 0.2315, 0.1714, 0.589], ["O", "2i", 0.2656, 0.8446, 0.3468], ["O", "2i", 0.2738, 0.5418, 0.2985], ["O", "2i", 0.2826, 0.9293, 0.9825], ["O", "2i", 0.3845, 0.3696, 0.7913], ["O", "2i", 0.4448, 0.2026, 0.2489]], "relaxed_in": "r²SCAN", "starting_structure": "a measured one from the Crystallography Open Database"}, "ground_state": {"method": "r²SCAN", "program": "dft", "energy_above_hull_meV_per_atom": 4, "magnetic_order": "none"}, "notes_on_the_results": {"notes": ["Of the 3.54 that the ions add to the mean permittivity, 0.29 comes from the vibration at 475 cm⁻¹ (kinetic energy 69% O and 25% Si). The lowest vibration that adds 0.1 or more is at 139 cm⁻¹ (61% O, 21% Zn and 11% Si), and adds 0.22. The polar vibrations' mean frequency, weighted by what each adds and taken over inverse squares, is 247 cm⁻¹. That leaves out those under 139 cm⁻¹, which together add only 0.06.", "The lowest optical vibration's kinetic energy is 58% O, 27% Zn and 10% Ca, and the highest one's 82% O and 18% Si.", "The structure's symmetry forbids piezoelectricity.", "The remaining notes are on the crystal's structure and ground state.", "The crystal's relaxation began in space group P-1 with 52 atoms in the primitive cell, and ended within 0.03 Å of a smaller cell in that group."]}, "run_times": {"this_property": ["r²SCAN DFPT Γ-point phonons, permittivity and Born charges with their ground state (26 atoms, 36 k-points, further k-points of its own for the field's response): 66 s on 16 vCPUs (AMD EPYC)."]}}